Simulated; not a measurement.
{"step": "CH2CHC* → CHCHC* + H*", "face": "TaSi₂(10-12)", "about": "Part of a network of reactions for the thermal atomic layer deposition of TaSi2 on itself. The slab was cut from the crystal at rev-vdW-DF2's lattice (a = 4.800, c = 6.586 Å), and is 7.6 Å thick, with its lowest 52% of atoms held and Si outermost. In rev-vdW-DF2 it had the lowest surface energy of 24 endings of 6 low-index faces that aren't polar, each in its smallest cell, at chemical potentials midway between those of the film's equilibria with its two neighbouring solids. In rev-vdW-DF2's tests of this slab with Cl, CO and an adatom, a finer k-mesh than the energies' moved an energy of adsorption by up to 0.009 eV (0.6%), a wider cell (where the site was the same) by 0.01 eV (0.7%), and more held layers by 0.06 eV (3.8%), where the percentages are of those energies' mean size.", "method": "Plane-wave PAW DFT in our DFT code. rev-vdW-DF2 made the structures and vibrations, from starts that learned potentials proposed, and r²SCAN+rVV10, optB88-vdW and RPBE are single points on those structures. optB88-vdW is close kin to rev-vdW-DF2, so their agreement shows little, and RPBE has no dispersion, so it binds large fragments too weakly. A star marks what is adsorbed. Each fragment is alone in its cell on a clean face, where a film that grows is crowded and rough. Energies are electronic, with no zero-point energy unless they say so. The slab is Ta27Si60, with its lowest 45 atoms held, in a cell of 1.53 nm² by 22.5 Å, with a dipole correction. Its k-mesh is 2×2 shifted for structures and 3×3 shifted for energies, which are extrapolated from a Gaussian smearing of 0.2 eV. Each energy had a search for lower electronic states. rev-vdW-DF2's also tested for a magnet, and the other methods have spin only where it found one. Wavenumbers are with the slab held still, so by the reduced mass the stretch of a bond to one of its atoms is too low, by up to about half where that atom is much the lighter. Reactants and products are each at their lowest found, and apart, from runs that aren't among those timed here. Atoms count as bonded within 1.22 times the sum of their covalent radii plus 0.1 Å, and hollows of different stacking aren't told apart.", "search": "The learned potential PET-MAD began 18 scans and 40 guesses with the bonds half made, and refined the lowest, which it also tried at 24 other places. Another learned potential climbed from 32 copies of the lowest tops. DFT tried 3 of the lowest paths, and a lower one may exist. Moves between sites and conformers are taken to be faster than the step. One calculator jumped between all these structures, which is the likely cause of any warning on its trajectory's energy.", "known_errors": ["Against 15 barriers of small molecules on Ru, Rh, Ir and NiAl, derived from measurements (three are those of functionals that match molecular beams, one of them RPBE), the mean absolute error was 0.41 eV (46% of the mean size) in rev-vdW-DF2, 0.50 (55%) in r²SCAN+rVV10, 0.35 (39%) in optB88-vdW and 0.16 (18%) in RPBE. On average rev-vdW-DF2 put the 7 from the gas 0.56 eV (77%) too low, the 5 splittings on the surface 0.29 eV (31%) too low and the 3 recombinations 0.28 eV (22%) too high. In rev-vdW-DF2, 29 differences between them of over 0.2 eV (0.87 on average) were 58% off, and 86% had the right sign. So rev-vdW-DF2 missed our pass mark (0.2 eV and 25%, with differences under 50% off and 85% right in sign). RPBE met it. Trends between faces are barely tested. No measured case had a halogen, a precursor or a large ligand, or was on Mo or a silicide.", "A random 162 steps were searched again on PET-MAD alone, about three times as hard and from another seed. In rev-vdW-DF2 its top was over 0.1 eV lower (about 14% of a typical barrier) in 24, and that much higher in 11. Only 10 of the lower ones were converged saddles that lead to the products, and those were at most 0.5 eV lower.", "As a test of the program alone, VASP made r²SCAN+rVV10 single points on the same structures for 1099 steps of smaller fragments without spin. Its barriers differed from our DFT code's by a mean 0.004 eV (0.6% of their mean size), and by at most 0.03."], "outcome": "The top is a saddle that was converged on DFT's forces, with a negative curvature along its mode. DFT relaxations from its two sides gave the structures before and after it. Those could stop at 0.05 eV/Å, so either may be a shelf and no true minimum.", "top_above_the_reactants_eV": {"rev-vdW-DF2": 0.61, "r²SCAN+rVV10": 0.67, "optB88-vdW": 0.66, "RPBE": 0.67, "range": "0.06 eV, 9% of their mean size (0.06 eV without RPBE)"}, "reaction_energy_eV": {"rev-vdW-DF2": -0.35, "r²SCAN+rVV10": -0.39, "optB88-vdW": -0.35, "RPBE": -0.29, "range": "0.10 eV, 29% of their mean size (0.04 eV without RPBE)", "signs": "agree"}, "rates": {"about": "By transition-state theory, at kT/h over the highest in free energy of the top and the two sides, with no tunnelling, diffusion or count of equivalent paths. Where two fragments meet, a constant is per site, and is to be multiplied by both coverages. The adsorbate's atoms vibrate harmonically on a rigid slab, with imaginary modes and those under 50 cm⁻¹ raised to that, which understates the entropy of what is loosely bound.", "°C": [200, 300, 400], "forward": {"rev-vdW-DF2_zero_point_change_to_the_top_eV": -0.12, "rev-vdW-DF2_prefactor_over_the_top_at_300_°C_per_s": "4.9e+12", "log10_rate_constant_per_s": {"rev-vdW-DF2": [7.4, 8.3, 9.0], "r²SCAN+rVV10": [6.8, 7.9, 8.6], "optB88-vdW": [6.9, 7.9, 8.7], "RPBE": [6.8, 7.8, 8.6], "range": [0.6, 0.5, 0.4], "range_without_RPBE": [0.6, 0.4, 0.4]}}, "backward": {"rev-vdW-DF2_zero_point_change_to_the_top_eV": -0.03, "rev-vdW-DF2_prefactor_over_the_top_at_300_°C_per_s": "7.3e+12", "log10_rate_constant_per_s": {"rev-vdW-DF2": [2.8, 4.6, 5.9], "r²SCAN+rVV10": [1.9, 3.9, 5.2], "optB88-vdW": [2.3, 4.2, 5.5], "RPBE": [2.8, 4.6, 5.9], "range": [0.9, 0.7, 0.7], "range_without_RPBE": [0.9, 0.7, 0.7]}}}, "in_rev-vdW-DF2": {"apart": {"CH2CHC*": "C to 1 Si and 2 Ta; C to 1 Ta; C to 1 Si and 1 Ta", "CHCHC*": "C to 1 Si and 2 Ta; C to 1 Ta; C to 1 Si and 1 Ta", "H*": "H to 1 Si and 1 Ta"}, "along_the_path": {"before": {"eV_against_the_top_on_the_structures_mesh": -0.41, "parting_C4–H6_Å": 1.15, "bonded": "C to 2 Si and 1 Ta; C to 1 Ta; C to 1 Si and 1 Ta; H to 1 Ta"}, "top": {"eV_against_the_top_on_the_structures_mesh": 0.0, "parting_C4–H6_Å": 1.58, "bonded": "C to 2 Si and 1 Ta; C to 1 Ta; C to 1 Si and 1 Ta; H to 1 Ta"}, "after": {"eV_against_the_top_on_the_structures_mesh": -0.64, "parting_C4–H6_Å": 2.6, "bonded": "C to 2 Si and 1 Ta; C to 1 Ta; C to 1 Si and 1 Ta; H to 1 Si and 1 Ta"}}, "at_the_top": {"bonds_to_the_slab_Å": {"C1–Si(s)": [1.85, 1.92], "C1–Ta(s)": [2.33], "C2–Ta(s)": [2.64], "C4–Si(s)": [1.94], "C4–Ta(s)": [2.44], "H6–Ta(s)": [1.86]}, "own_bonds_Å": {"C1–C2": 1.41, "C2–H3": 1.1, "C2–C4": 1.5, "C4–H5": 1.1}, "bader_charge_e": -2.54, "bader_charges_e": {"C1": -1.55, "C2": -0.1, "H3": 0.03, "C4": -0.8, "H5": 0.05, "H6": -0.18}, "work_function_eV": {"clean": 4.94, "with_it": 4.67}, "d_band_centre_of_the_bonded_atoms_when_clean_eV": 0.59, "largest_move_of_a_slab_atom_Å": 0.52, "wavenumbers_cm-1": "991i 249 323 363 446 482 577 715 770 850 949 976 1141 1256 1365 1648 2934 2980", "structure_Å": "C1 0.00 0.00 0.26; C2 0.83 -1.01 0.79; H3 0.37 -1.73 1.48; C4 2.32 -1.15 0.76; H5 2.75 -1.34 1.76; H6 2.24 -2.72 0.61; Ta(s) -0.23 -1.39 -1.60; Si(s) 0.69 1.42 -0.71; Si(s) -1.92 -0.04 0.12; Ta(s) 2.74 -2.57 -1.17; Si(s) 3.46 -0.02 -0.33"}}, "doubts": ["Some of these results are doubtful; see the notes after them."], "notes_on_the_results": {"doubts": ["CH2CHC* moves an atom of the slab by 0.87 Å, so it doesn't simply lie on the face as that was cut.", "CHCHC* moves an atom of the slab by 0.76 Å, so it doesn't simply lie on the face as that was cut."]}, "run_times": ["a search for a fragment's poses with the learned potential PET-MAD (93 atoms): 820 s on 16 vCPUs (Intel Xeon).", "a search for a step's saddles with the learned potential PET-MAD (93 atoms): 594 s on 16 vCPUs (AMD EPYC).", "rev-vdW-DF2 search for a saddle and its ends in our DFT code, with the learned potential PET-MAD choosing the steps, 2 runs (93 atoms): 561 to 726 s each on 16 vCPUs (AMD EPYC).", "rev-vdW-DF2 relaxation of a slab in our DFT code (87 atoms): 36 s on 16 vCPUs (AMD EPYC).", "rev-vdW-DF2 single point on a slab in our DFT code, with a search for lower electronic states, 3 runs (87 to 93 atoms): 24 to 447 s each on 16 vCPUs (AMD EPYC).", "r²SCAN+rVV10 single point on a slab in our DFT code, with a search for lower electronic states, 2 runs (87 to 93 atoms): 109 to 265 s each on 16 vCPUs (AMD EPYC, Intel Xeon).", "optB88-vdW single point on a slab in our DFT code, with a search for lower electronic states, 2 runs (87 to 93 atoms): 45 to 128 s each on 16 vCPUs (AMD EPYC, Intel Xeon).", "RPBE single point on a slab in our DFT code, with a search for lower electronic states, 2 runs (87 to 93 atoms): 39 to 47 s each on 16 vCPUs (AMD EPYC).", "searches for saddles and their ends with a learned potential, and not DFT (93 atoms): 15 s on one shared H100.", "rev-vdW-DF2 force constants of an adsorbate by finite differences in our DFT code (93 atoms): 636 s on 16 vCPUs (AMD EPYC)."]}